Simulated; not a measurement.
{"formula": "CuVO4", "space_group": "Imma", "property": "lattice thermal conductivity", "of": {"temperature_K": 600}, "method": {"name": "the phonons' Boltzmann equation with three-phonon, four-phonon and isotope scattering, and wave-like tunnelling between branches, on forces from r²SCAN+rVV10", "program": "The DFT code, phono3py 4.13 and FourPhonon 1.3, with our own scripts for the force constants", "known_error": "In our test of r²SCAN near 300 K on 7 crystals with such strongly damped phonons, it was typically a factor of 1.4 from the measured value, and mostly too low. Our tests had no runs at half the displacements."}, "notes": ["The crystal is taken as perfectly ordered, and any mixing of its elements on one kind of site, as in a solid solution, would usually lower the conductivity, and greatly if their masses differ widely.", "The conductivity is a mean over directions, for the perfect lattice as it is at 0 K, whether or not that survives to this temperature.", "The force constants were fitted to the forces in 118 randomly displaced supercells, with Born charges found by perturbation theory with r²SCAN.", "The strongest bonds set the cubic forces' share, which says little of a loosely held atom.", "The carriers' medians are weighted by the heat that each mode carries, and that of the free path needn't be the product of the other two. These medians follow whichever modes still carry the heat, so more scattering can raise them.", "The carriers' speed along a direction is only its part that way, and the figures that name no direction are of the mean.", "Branches are counted from the lowest at each wavevector.", "The phonons' mesh has 882 wavevectors, and a listed mode's share of the heat is that of all its equivalent wavevectors together. The modes nearest Γ also stand for the longer waves that the mesh misses, so their shares, and those of the lowest frequencies, depend on the mesh. The four-phonon rates are sampled at random, so the lifetime and share of a mode that is scattered mostly that way can be far off.", "Tunnelling between branches is in the conductivity, and is left out of the shares of the heat and of the medians.", "The grains' walls are taken to scatter every phonon. The values by axis within one grain have the bulk crystal's tunnelling.", "An element's sites are numbered in the order in which the structure lists them.", "Wavevectors q are in the reciprocal axes of the conventional cell."], "caution": "Some of these results are doubtful; see the notes after them.", "values": {"conductivity_W_per_m_K": 4.2, "conductivity_by_axis_W_per_m_K": {"a": 8.2, "b": 3.6, "c": 0.72}, "isotopically_pure_conductivity_W_per_m_K": 4.2, "conductivity_in_100_nm_grains_W_per_m_K": 3.9, "conductivity_by_axis_within_one_100_nm_grain_W_per_m_K": {"a": 7.4, "b": 3.4, "c": 0.68}, "frequency_below_which_heat_is_carried_in_100_nm_grains_cm-1": {"50%": 135, "90%": 454}, "percent_of_heat_by_the_lowest_three_branches_in_100_nm_grains": 42, "lattice_thermal_diffusivity_mm2_per_s": 1.2, "isochoric_heat_capacity_MJ_per_m3_K": 3.54, "heat_carriers": {"median_free_path_nm": 4.4, "median_speed_km_per_s": 3.7, "median_lifetime_ps": 1.0, "percent_of_heat_capacity_that_carries_half_the_heat": 2.9}, "heat_carriers_along_the_best_direction": {"median_speed_km_per_s": 3.5, "median_lifetime_ps": 0.95, "percent_of_heat_capacity_that_carries_half_the_heat": 2.2}, "heat_carriers_along_the_worst_direction": {"median_speed_km_per_s": 2.2, "median_lifetime_ps": 2.3, "percent_of_heat_capacity_that_carries_half_the_heat": 0.26}, "frequency_below_which_heat_is_carried_cm-1": {"50%": 127, "90%": 404}, "percent_of_heat_by_frequency_cm-1": {"0 to 100": 40, "100 to 200": 33, "200 to 300": 11, "300 to 400": 6, "400 to 500": 1, "500 to 600": 2, "600 to 700": 5, "over 700": 2}, "percent_of_heat_by_branch": {"1": 17, "2": 20, "3": 8, "4": 12, "5": 8, "6": 3, "7 to 36": 32}, "modes_that_carry_the_most_heat": [{"branch": 2, "at": "q = (1/9, 0, 0)", "equivalent_wavevectors": 2, "frequency_cm-1": 33, "speed_km_per_s": 5.0, "lifetime_ps": 41, "percent_of_heat": 4.2}, {"branch": 4, "at": "q = (1/9, 1/7, 0)", "equivalent_wavevectors": 4, "frequency_cm-1": 91, "speed_km_per_s": 8.6, "lifetime_ps": 4.1, "percent_of_heat": 2.3}, {"branch": 4, "at": "q = (0, 1/7, 0)", "equivalent_wavevectors": 2, "frequency_cm-1": 68, "speed_km_per_s": 8.5, "lifetime_ps": 3.7, "percent_of_heat": 1.4}, {"branch": 5, "at": "q = (2/9, 1/7, 1/7)", "equivalent_wavevectors": 8, "frequency_cm-1": 136, "speed_km_per_s": 8.1, "lifetime_ps": 1.6, "percent_of_heat": 1.1}, {"branch": 2, "at": "q = (1/9, 0, 1/7)", "equivalent_wavevectors": 4, "frequency_cm-1": 34, "speed_km_per_s": 4.9, "lifetime_ps": 6.6, "percent_of_heat": 1.1}, {"branch": 4, "at": "q = (0, 1/7, 1/7)", "equivalent_wavevectors": 4, "frequency_cm-1": 68, "speed_km_per_s": 8.0, "lifetime_ps": 1.8, "percent_of_heat": 0.9}, {"branch": 2, "at": "q = (2/9, 0, 1/7)", "equivalent_wavevectors": 4, "frequency_cm-1": 67, "speed_km_per_s": 4.9, "lifetime_ps": 5.9, "percent_of_heat": 0.8}, {"branch": 3, "at": "q = (1/9, 0, 0)", "equivalent_wavevectors": 2, "frequency_cm-1": 60, "speed_km_per_s": 8.9, "lifetime_ps": 2.3, "percent_of_heat": 0.7}], "heat_capacity_weighted_anharmonic_linewidth_percent_of_frequency": 7.7, "cubic_forces_at_classical_thermal_displacements_percent_of_harmonic": 22, "four_phonon_percent_of_heat_carrying_phonons_scattering": 26, "tunnelling_percent_of_conductivity": 20}, "structure": {"cell": {"a": 5.588, "b": 6.104, "c": 7.448}, "sites": [["Cu", "4c", 0.25, 0.25, 0.25], ["V", "4e", 0, 0.25, 0.711], ["O", "8h", 0, 0.057, 0.2327], ["O", "8i", 0.2406, 0.25, 0.5796]], "relaxed_in": "r²SCAN+rVV10", "starting_structure": "a calculated one from the Alexandria database"}, "ground_state": {"method": "r²SCAN+rVV10", "program": "dft", "energy_above_hull_meV_per_atom": 83, "magnetic_order": "none"}, "notes_on_the_results": {"notes": ["Each supercell was also run at half its displacements. The harmonic constants were fitted to the combination of both sets of forces in which the quartic ones cancel.", "The conductivity would be 41% higher without four-phonon scattering, and 5% lower in the relaxation-time approximation.", "Our own correction for the longest sound waves, which phono3py's mesh samples poorly, gives 5% of the conductivity.", "Tunnelling isn't calculated again for the mean values without four-phonon scattering, with one isotope of each element and in grains, but is held at 0.84 W/(m K).", "By the fitted force constants, the lowest optical mode at Γ is 34 cm⁻¹, with 60% of its kinetic energy on O (60% on O2), 26% on V and 14% on Cu; and the lowest mode of the waves that double the cell, at the zone-boundary point q = (0, 0, 1), is 56 cm⁻¹, moving the atoms mostly along b, with 36% of its kinetic energy on Cu, 33% on V and 30% on O (17% on O1 and 13% on O2). Under 40 cm⁻¹ the fit can be off by tens of cm⁻¹, and can hide a weak instability.", "At 600 K its phonons are strongly damped. Heat then also shifts their frequencies, which is left out, and can change the value by a third or more.", "A separate calculation of its harmonic spectrum, by frozen waves, found no imaginary mode at its own wavevectors.", "The remaining notes are on the crystal's structure and ground state.", "Learned potentials relaxed some other structures of this formula and put them higher, and DFT didn't calculate them, so one may still be lower.", "In r²SCAN+rVV10, a gap as narrow as this crystal's is often half the real one, or less."]}, "run_times": {"this_property": ["Drawing of randomly displaced supercells: 1 s on 4 vCPUs (AMD EPYC).", "r²SCAN+rVV10 single point, 122 runs: from 16 s (36 atoms, 45 k-points) to 93 s (60 atoms, 80 k-points) on 16 vCPUs (AMD EPYC), summing to 76 min.", "r²SCAN+rVV10 single point, 118 runs: from 42 s (36 atoms, 45 k-points) to 13 min (60 atoms, 36 k-points) on 4 vCPUs (Intel Xeon), summing to 6.9 h.", "r²SCAN DFPT permittivity and Born charges with their ground state (12 atoms, 192 k-points, further k-points of its own for the field's response): 22 s on 16 vCPUs (AMD EPYC).", "phono3py and FourPhonon, phonon Boltzmann transport with three-phonon scattering and randomly sampled four-phonon processes, after a fit of force constants to given forces (12 atoms, 882 three-phonon q-points): 6.1 min on 16 vCPUs (AMD EPYC).", "Together these used 50 vCPU-hours."]}}